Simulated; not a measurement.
{"material": "Pm-3m NbIr₃(100) on Im-3m Nb(110)", "family": "joints between two conductors", "design": {"substrate": "Nb", "film": "NbIr3", "fit": 1}, "method": "One abrupt interface between two stoichiometric slabs in vacuum, at 0 K, with the film strained to the substrate. Indices are on the axes of each space group's standard setting. Each crystal was relaxed beforehand in r²SCAN+rVV10 in VASP. The learned potential PET-MAD ranked its faces and endings, and with D3 chose the arrangement, and but for magnetic metals and some other magnets set the film's thinning and inner displacements and each slab's far face, which DFT holds as they are. r²SCAN+rVV10 in our DFT code (PAW, 480 eV, dipole correction) relaxed up to 6 Å on each side of the interface, and the same atoms of each slab alone, for up to three pairs of endings. The values are those of the pair with the highest work of separation less the cost of its two cuts, which is the potential's less what the bare slabs gain in DFT.", "check_against_measurements": {"summary": "The works were compared with published values for 30 pairs. The 6 pairs of solid elements, whose values rest on estimated surface energies, were 0.27 J/m² off (root mean square), but the 24 of a metal on a carbide, nitride or boride, mostly measured as liquid drops and then raised by 28% (the median by which the solid metals' calculated surface energies exceed their liquids' measured surface tensions), were 1.3 J/m² too high on average, and their differences hardly beat predicting none (1.15 against 1.26 J/m²). The work functions of 41 faces, nearly all of elements, were 0.31 eV off, and 0.11 eV too low on average. Works between other compounds, and the distance, are unchecked. About a fifth of the library was added after this comparison: most of its magnets, ordered alloys and semimetals, every crystal of over 24 atoms, and those with Pr, Nd or a noble gas.", "properties": {"work of separation": {"bar": "missed, with an error in a change of 1.18 J/m², against a bar of 0.45 and 1.44 for predicting no change", "least_change_taken_as_resolved": "1.45 J/m²"}, "contact potential": {"bar": "missed, with an error in a change of 0.41 eV, against a bar of 0.30 and 0.82 for predicting no change", "least_change_taken_as_resolved": "0.45 eV"}}}, "warnings": ["Nothing tests how far the two crystals would react in time, or whether this interface could be grown. Other faces, endings or oxygen contents can give very different values."], "substrate": {"formula": "Nb", "space_group": "Im-3m", "lattice_lengths_A": [3.294, 3.294, 3.294], "face": "(110)", "cells_in_the_ending": 1, "outer_planes_before_relaxing": "Nb, Nb at 2.3 Å", "bare_work_function_eV": 4.7}, "film": {"formula": "NbIr3", "space_group": "Pm-3m", "lattice_lengths_A": [3.888, 3.888, 3.888], "face": "(100)", "cells_in_the_ending": 1, "outer_planes_before_relaxing": "Ir₂, NbIr at 1.9 Å", "on_the_relaxed_bare_face": "each element's outermost atom lies at a depth of 0.0 Å for Ir and 1.7 Å for Nb", "note": "The lattice lengths are the unstrained crystal's, and the bare levels the strained film's.", "bare_work_function_eV": 5.05}, "fit": "3 cells of NbIr₃(100) on 6 of Nb(110), with [011] along [1-1-1], in 46.0 Å² and 66 atoms; the film is strained by +3.8% and −2.2% in the plane and −0.5% along its normal", "values": {"work_of_separation_J_per_m2": 6.32, "shortest_distance_across_A": 2.65, "contact_potential_eV": 0.35}, "standard_errors": {}, "definitions": {"work_of_separation_J_per_m2": "The energy to part the interface into two relaxed slabs, with the film still strained.", "shortest_distance_across_A": "The shortest distance between an atom of the substrate and one of the film.", "contact_potential_eV": "The film's work function less the substrate's, on the bare faces that join."}, "search": ["the learned potential PET-MAD, with D3's dispersion, relaxed 32 placings of 2 pairs of endings, and has a work of separation of 6.47 J/m² for this one", "NbIr₃ ends, before relaxing and in one cell of its face, in Ir₂, NbIr at 1.9 Å"], "other_endings": ["in the same DFT with NbIr₃ ending in NbIr, Ir₂ at 1.9 Å, which ranks 0.48 J/m² behind: contact potential +0.33 eV and work of separation 5.81 J/m², with a bare work function of 5.03 eV for NbIr₃ and Ir–Nb nearest across (its joined cell's furthest atom, of Nb, moved 0.30 Å)"], "bonding": "shortest distance across 2.65 Å (Ir–Nb, the film's atom first); contacts within 1.17 times their covalent radii and 0.7 Å of both atoms' shortest: Ir–Nb 52.1 per nm² at 2.65–3.21 Å", "structure": {"cell_A": [[5.706, 0.0, 0.0], [-2.853, 8.069, 0.0], [0.0, 0.0, 34.56]], "symbols": "Nb Nb Nb Nb Nb Nb Nb Nb Nb Nb Nb Nb Nb Nb Nb Nb Nb Nb Nb Nb Nb Nb Nb Nb Nb Nb Nb Nb Nb Nb Nb Ir Ir Ir Nb Ir Ir Ir Nb Ir Ir Ir Nb Ir Ir Ir Nb Ir Ir Ir Nb Ir Ir Ir Nb Ir Ir Ir Nb Ir Ir Ir Nb Ir Ir Ir", "substrate_atoms": 30, "positions_from_the_learned_potential_A": [[2.85, 8.07, 6.81], [0.95, 1.34, 9.04], [0.0, 0.0, 11.38], [0.98, 1.34, 13.73], [5.66, 0.0, 16.09], [4.75, 2.69, 6.81], [-0.0, 4.03, 9.04], [4.75, 2.69, 11.38], [0.01, 4.02, 13.71], [-0.67, 2.69, 16.08], [3.8, 5.38, 6.81], [-0.95, 6.72, 9.04], [-1.9, 5.38, 11.38], [-0.97, 6.76, 13.71], [3.66, 5.41, 15.95], [-0.0, 8.07, 6.81], [3.8, 1.34, 9.04], [2.85, 0.0, 11.38], [3.83, 1.34, 13.74], [-0.04, 8.07, 16.11], [1.9, 2.69, 6.81], [2.85, 4.03, 9.04], [1.9, 2.69, 11.38], [2.87, 4.03, 13.71], [2.2, 2.69, 16.06], [0.95, 5.38, 6.81], [1.9, 6.72, 9.04], [0.95, 5.38, 11.38], [1.89, 6.75, 13.71], [0.79, 5.4, 15.97], [2.71, 0.0, 27.75], [2.72, 8.07, 27.74], [1.29, 6.72, 25.89], [4.14, 1.34, 25.89], [2.71, 0.0, 23.89], [5.57, 0.0, 23.94], [1.29, 6.73, 22.02], [4.14, 1.34, 22.01], [2.71, 0.0, 20.03], [2.72, 8.07, 20.07], [1.35, 6.73, 18.18], [4.09, 1.35, 18.16], [2.71, 5.38, 27.75], [-0.14, 5.38, 27.74], [4.14, 4.03, 25.89], [-1.57, 6.72, 25.89], [2.71, 5.38, 23.89], [-0.14, 5.38, 23.94], [4.14, 4.04, 22.02], [-1.57, 6.73, 22.02], [2.71, 5.38, 20.05], [-0.15, 5.38, 20.09], [4.11, 4.04, 18.19], [-1.49, 6.72, 18.16], [-0.14, 2.69, 27.75], [2.72, 2.69, 27.74], [1.29, 1.34, 25.89], [1.28, 4.03, 25.89], [-0.14, 2.69, 23.89], [2.72, 2.69, 23.94], [1.29, 1.35, 22.02], [1.28, 4.04, 22.01], [-0.14, 2.69, 20.04], [2.72, 2.69, 20.08], [1.25, 1.34, 18.16], [1.26, 4.03, 18.2]], "relaxed_positions_A": [[2.85, 8.07, 6.81], [0.95, 1.34, 9.04], [0.0, 0.0, 11.38], [0.98, 1.34, 13.7], [5.66, -0.0, 16.06], [4.75, 2.69, 6.81], [-0.0, 4.03, 9.04], [4.75, 2.69, 11.38], [-0.01, 4.03, 13.65], [-0.56, 2.67, 16.06], [3.8, 5.38, 6.81], [-0.95, 6.72, 9.04], [-1.9, 5.38, 11.38], [-1.01, 6.74, 13.69], [3.34, 5.39, 16.05], [-0.0, 8.07, 6.81], [3.8, 1.34, 9.04], [2.85, 0.0, 11.38], [3.83, 1.33, 13.7], [-0.04, 8.07, 16.08], [1.9, 2.69, 6.81], [2.85, 4.03, 9.04], [1.9, 2.69, 11.38], [2.85, 4.03, 13.65], [2.32, 2.66, 16.04], [0.95, 5.38, 6.81], [1.9, 6.72, 9.04], [0.95, 5.38, 11.38], [1.84, 6.73, 13.69], [0.47, 5.4, 16.04], [2.79, -0.0, 27.74], [2.8, 8.06, 27.73], [1.37, 6.72, 25.88], [4.22, 1.34, 25.88], [2.79, -0.0, 23.88], [5.65, -0.0, 23.93], [1.37, 6.72, 22.01], [4.22, 1.34, 22.0], [2.79, -0.0, 20.0], [2.8, 8.07, 20.05], [1.4, 6.72, 18.16], [4.17, 1.34, 18.14], [2.79, 5.38, 27.74], [-0.06, 5.37, 27.73], [4.22, 4.03, 25.88], [-1.49, 6.72, 25.88], [2.79, 5.38, 23.88], [-0.06, 5.38, 23.93], [4.22, 4.03, 22.0], [-1.49, 6.72, 22.0], [2.79, 5.38, 20.01], [-0.06, 5.38, 20.06], [4.22, 4.03, 18.17], [-1.43, 6.72, 18.14], [-0.06, 2.69, 27.74], [2.8, 2.68, 27.73], [1.37, 1.34, 25.88], [1.36, 4.03, 25.88], [-0.06, 2.69, 23.88], [2.8, 2.69, 23.93], [1.37, 1.34, 22.01], [1.37, 4.03, 22.01], [-0.06, 2.68, 20.01], [2.8, 2.68, 20.06], [1.34, 1.34, 18.15], [1.36, 4.03, 18.17]], "largest_force_eV_per_A": 0.033}, "run_times": ["structure search with the learned potential PET-MAD and D3 (66 atoms): 106 s on 16 vCPUs (AMD EPYC).", "r²SCAN+rVV10 relaxation of a slab in our DFT code, 5 runs (30 to 66 atoms): 25 to 160 s each on 16 vCPUs (AMD EPYC, Intel Xeon).", "r²SCAN+rVV10 single point of a slab in our DFT code, 5 runs (30 to 66 atoms): 9 to 114 s each on 16 vCPUs (AMD EPYC, Intel Xeon)."]}